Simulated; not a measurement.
{"formula": "Y2CrZnAs2O2", "space_group": "P-4m2", "property": "Bader charges", "method": {"name": "r²SCAN, with Bader's analysis of the density", "program": "our DFT code", "known_error": "In our tests on over 100 crystals, our DFT code's and VASP's mean charges of an element differed by 0.01 e in the median, and by about 0.3 e at most, in perchlorates, where our DFT code's match a calculation with all the electrons."}, "notes": ["A Bader charge is not an oxidation state: in a salt it's usually smaller, and in an alloy it also counts how the atoms share the space.", "Our own script averages the atoms' charges, and gives any maximum of the density on a bond between two like atoms of a non-metal or metalloid to those atoms.", "Electrons between the atoms, as in an electride, count as an atom's unless the density has a maximum there.", "The remaining notes are on the crystal's structure and ground state.", "r²SCAN can give a metal moments that are too large, or that the real one lacks, and can choose the wrong order."], "caution": "The crystal's structure or ground state is in some doubt; see the notes after the results.", "values": {"mean_charges_e": {"Y": 2.14, "Cr": 0.82, "Zn": 0.38, "As": -1.31, "O": -1.43}, "mean_basin_volumes_Å3": {"Y": 13.9, "Cr": 13.2, "Zn": 14.1, "As": 28.4, "O": 13.1}}, "structure": {"cell": {"a": 3.936, "c": 8.897}, "sites": [["Y", "2g", 0, 0.5, 0.3785], ["Cr", "1a", 0, 0, 0], ["Zn", "1b", 0.5, 0.5, 0], ["As", "2g", 0, 0.5, 0.8193], ["O", "1c", 0.5, 0.5, 0.5], ["O", "1d", 0, 0, 0.5]], "relaxed_in": "r²SCAN", "starting_structure": "a calculated one from the Open Quantum Materials Database"}, "ground_state": {"method": "r²SCAN", "program": "our DFT code", "energy_above_hull_meV_per_atom": 43, "magnetic_order": "ferromagnetic", "kind_of_order_is_decided_in_this_method": false}, "notes_on_the_results": {"notes": ["The remaining notes are on the crystal's structure and ground state.", "The magnetic order is undecided, since the lowest states are too close to rank with confidence."]}, "run_times": {"this_property": ["Our DFT code, r²SCAN single point with Bader charges (8 atoms, 1,024 k-points, spin-polarised): 45 s on 16 vCPUs (AMD EPYC)."]}}